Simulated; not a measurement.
{"formula": "ZrSiO4", "space_group": "I4_1/amd", "property": "a dopant's or impurity's charge states, levels and formation energy", "of": {"defect": "interstitial Ni"}, "series": ["Guests between the atoms in ZrSiO4 (I4_1/amd)", "Ni between the atoms in different crystals"], "results": {"r²SCAN": {"method": {"name": "r²SCAN supercell at one k-point, searched from several starting structures in PBEsol, corrected for its size, and set against HSE06's band edges, with the energies of the states that are stable or nearly so from a larger supercell of 252 atoms", "program": "VASP 6.6.1 for the supercells and the alignment of the band edges, and our DFT code for the host's permittivities, gap in HSE06 and competing phases, with our own scripts for the search, the relaxations and the size correction", "known_error": "As it's run here, against 10 measured levels of interstitials (all in Si or Ge), this method was 0.08 eV off on average, or 7% of the gap (18% at worst), where guessing mid-gap is 27% off. Any that it didn't find in the gap (2) count as at its edge. That passed our mark. The tests of the method as it's run here weren't blind: the calculation, and our rules for which values count, were refined after results on those cases had been seen, though nothing was fitted to them. Formation energies were checked only for 8 interstitial 3d metals in Si, and were 0.43 eV (16%) from measured ones on average, and mostly too low.", "formation_energies": "They are VASP's, all lowered by 0.15 eV, which is our DFT code's difference from it on single points at a charge of +2, each with its own elements. That is because VASP's PAW files here are lighter. At a charge of −2 the shifted energy still lies about 0.17 eV below our DFT code's."}, "values": {"host_band_gap_in_HSE06_eV": 6.45, "stable_charges": [3, 2, 1, 0, -2], "transition_levels": [{"charges": "+3/+2", "above_valence_band_eV": 0.69, "below_conduction_band_eV": 5.76}, {"charges": "+2/+1", "above_valence_band_eV": 3.34, "below_conduction_band_eV": 3.11}, {"charges": "+1/0", "above_valence_band_eV": 4.51, "below_conduction_band_eV": 1.94}, {"charges": "0/-2", "above_valence_band_eV": 5.74, "below_conduction_band_eV": 0.71}], "formation_energy_with_fermi_level_at_valence_band_top_eV": {"+4": -4.36, "+3": -4.41, "+2": -3.72, "+1": -0.38, "0": 4.12, "-1": 10.21, "-2": 15.6}, "formation_energy_with_fermi_level_in_mid_gap_eV": 2.73, "growth_for_these_energies": {"favours_the_defect": "most", "chemical_potentials_from_elements_at_0_K_eV": {"Ni": 0.0}, "in_equilibrium_with": ["elemental Ni"]}, "unpaired_electrons": {"+3": 1, "+2": 2, "+1": 1, "0": 0, "-2": 0}, "capture_of_a_carrier": {"charge_before": 1, "captures": "hole", "zero_phonon_line_eV": 3.34, "relaxation_energy_eV": 1.32, "mean_phonon_energy_meV": 59, "huang_rhys_factor": 22.3, "classical_barrier_to_nonradiative_capture_eV": 0.78, "emission_peak_if_radiative_eV": 2.02, "emission_width_at_300_K_eV": 0.73}}, "bader_charges": {"method": "Bader's partition of r²SCAN's density in our DFT code, on VASP's structures and spins, in units of e. They are usually much smaller than formal charges.", "by_the_cell's_charge": {"+3": {"guest": 1.38, "nearest_neighbours": [{"element": "O", "count": 6, "mean_charge": -1.42, "in_the_perfect_crystal": -1.52}]}, "+2": {"guest": 1.21, "nearest_neighbours": [{"element": "O", "count": 6, "mean_charge": -1.5, "in_the_perfect_crystal": -1.52}]}, "+1": {"guest": 0.74, "nearest_neighbours": [{"element": "O", "count": 5, "mean_charge": -1.51, "in_the_perfect_crystal": -1.52}]}, "0": {"guest": 0.25, "nearest_neighbours": [{"element": "O", "count": 3, "mean_charge": -1.5, "in_the_perfect_crystal": -1.52}]}, "−2": {"guest": -0.5, "nearest_neighbours": [{"element": "Si", "count": 2, "mean_charge": 3.02, "in_the_perfect_crystal": 3.32}, {"element": "O", "count": 2, "mean_charge": -1.51, "in_the_perfect_crystal": -1.52}]}}}, "second_code": {"method": "Our DFT code repeated the stable states in r²SCAN as single points on VASP's structures and spins, with its own PAW files and its own energies of the elements. It then searched each for a lower electronic state, with the spin free and the atoms held. The structures, the band edges, any change in a larger supercell and any hydrogen-like estimate are taken from the first calculation, so those aren't checked.", "levels_above_valence_band": {"(+3/+2)": {"VASP_eV": 0.69, "dft_eV": 0.73, "difference_as_percent_of_the_gap": 0.8}, "(+2/+1)": {"VASP_eV": 3.34, "dft_eV": 3.42, "difference_as_percent_of_the_gap": 1.2}, "(+1/0)": {"VASP_eV": 4.51, "dft_eV": 4.57, "difference_as_percent_of_the_gap": 1.0}, "(0/−2)": {"VASP_eV": 5.74, "dft_eV": 5.75, "difference_as_percent_of_the_gap": 0.2}}, "formation_energy_from_the_elements_in_mid_gap": {"VASP_eV": 2.88, "dft_eV": 2.73, "difference_as_percent": -5.2}, "search_by_charge": {"+3": "It found no state more than 0.05 eV lower.", "+2": "It found no state more than 0.05 eV lower.", "+1": "It found no state more than 0.05 eV lower.", "0": "It found no state more than 0.05 eV lower.", "−2": "It found no state more than 0.05 eV lower."}}, "g0w0": {"method": "Our DFT code ran G₀W₀ from r²SCAN, without spin–orbit coupling, on the host's own cell, with a k-mesh of 3×3×3, and on the defect's closed shells, with the supercell's 96 sites and one k-point. A closed shell's quasiparticle gives the level with the atoms held, and our own code corrects that for the cell's size, taking its charge as a point. VASP's energy of the relaxation that follows is added where an electron leaves, and subtracted where one arrives. A level that takes several electrons at once is the mean of its steps. These levels weren't converged in the cell's size or checked against measurements, and a d or f level can depend strongly on the functional from which G₀W₀ starts.", "host's_gap_eV": 7.19, "levels": {"(+1/0)": {"r²SCAN's_level_as_percent_of_HSE06's_gap": 70, "G₀W₀'s_level_above_its_valence_band_eV": 5.05, "as_percent_of_its_gap": 70, "steps": [{"from_charge": 0, "to_charge": 1, "G₀W₀'s_level_with_the_atoms_held_eV": 3.57, "r²SCAN's_relaxation_energy_eV": 1.49, "change_in_a_larger_supercell_eV": -0.01}]}, "(0/−2)": {"r²SCAN's_level_as_percent_of_HSE06's_gap": 89, "G₀W₀'s_level_above_its_valence_band_eV": 6.26, "as_percent_of_its_gap": 87, "steps": [{"from_charge": 0, "to_charge": -1, "G₀W₀'s_level_with_the_atoms_held_eV": 6.99, "r²SCAN's_relaxation_energy_eV": 0.27, "change_in_a_larger_supercell_eV": -0.01}, {"from_charge": -2, "to_charge": -1, "G₀W₀'s_level_with_the_atoms_held_eV": 4.61, "r²SCAN's_relaxation_energy_eV": 1.24, "change_in_a_larger_supercell_eV": -0.04}]}}}}, "HSE06": {"method": {"name": "HSE06 supercell at one k-point, with the atoms relaxed from where r²SCAN left them after a search in PBEsol, and also from where the other hybrid did, and corrected for its size, with r²SCAN's changes of energy in a larger supercell of 252 atoms", "program": "Our DFT code, after the semilocal runs in VASP 6.6.1, with our own scripts for the search, the relaxations and the size correction", "known_error": "As it's run here, against 9 measured levels of interstitials (all in Si or Ge), this method was 0.13 eV off on average, or 12% of the gap (28% at worst), where guessing mid-gap is 26% off. Any that it didn't find in the gap (2) count as at its edge. That missed our pass mark, since it lacked over a fifth of the levels. It gave no value for 1 more. The tests of the method as it's run here weren't blind: the calculation, and our rules for which values count, were refined after results on those cases had been seen, though nothing was fitted to them."}, "values": {"host_band_gap_eV": 6.46, "stable_charges": [3, 2, 1, 0, -2], "transition_levels": [{"charges": "+3/+2", "above_valence_band_eV": 0.31, "below_conduction_band_eV": 6.15}, {"charges": "+2/+1", "above_valence_band_eV": 3.42, "below_conduction_band_eV": 3.04}, {"charges": "+1/0", "above_valence_band_eV": 5.07, "below_conduction_band_eV": 1.39}, {"charges": "0/-2", "above_valence_band_eV": 5.88, "below_conduction_band_eV": 0.57}], "capture_of_a_carrier": {"charge_before": 1, "captures": "hole", "zero_phonon_line_eV": 3.42, "relaxation_energy_eV": 1.42, "mean_phonon_energy_meV": 64, "huang_rhys_factor": 22.3, "classical_barrier_to_nonradiative_capture_eV": 0.7, "emission_peak_if_radiative_eV": 1.99, "emission_width_at_300_K_eV": 0.77}}}, "DD-RSH-CAM": {"method": {"name": "DD-RSH-CAM supercell at one k-point, with the atoms relaxed from where r²SCAN left them after a search in PBEsol, and also from where the other hybrid did, and corrected for its size, with r²SCAN's changes of energy in a larger supercell of 252 atoms", "program": "Our DFT code, after the semilocal runs in VASP 6.6.1, with our own scripts for the search, the relaxations and the size correction", "known_error": "As it's run here, against 9 measured levels of interstitials (all in Si or Ge), this method was 0.23 eV off on average, or 20% of the gap (54% at worst), and mostly too high, where guessing mid-gap is 26% off. Any that it didn't find in the gap (2) count as at its edge. That missed our pass mark, since it lacked over a fifth of the levels. It gave no value for 1 more. The tests of the method as it's run here weren't blind: the calculation, and our rules for which values count, were refined after results on those cases had been seen, though nothing was fitted to them."}, "values": {"host_band_gap_eV": 8.0, "stable_charges": [3, 2, 1, -1, -2], "transition_levels": [{"charges": "+3/+2", "above_valence_band_eV": 0.39, "below_conduction_band_eV": 7.6}, {"charges": "+2/+1", "above_valence_band_eV": 5.58, "below_conduction_band_eV": 2.42}, {"charges": "+1/-1", "above_valence_band_eV": 7.15, "below_conduction_band_eV": 0.85}, {"charges": "-1/-2", "above_valence_band_eV": 7.55, "below_conduction_band_eV": 0.45}], "capture_of_a_carrier": {"charge_before": 1, "captures": "hole", "zero_phonon_line_eV": 5.58, "relaxation_energy_eV": 1.47, "mean_phonon_energy_meV": 67, "huang_rhys_factor": 21.9, "classical_barrier_to_nonradiative_capture_eV": 2.87, "emission_peak_if_radiative_eV": 4.11, "emission_width_at_300_K_eV": 0.8}}}}, "agreement": "The functionals r²SCAN, HSE06 and DD-RSH-CAM agree that this defect can turn positive (a donor level) or negative (an acceptor level), but not on its charges: in r²SCAN and HSE06 it is stable at a charge of +3, +2, +1, 0 and −2; in DD-RSH-CAM at +3, +2, +1, −1 and −2. A level counts here however deep it is, and needn't dope the crystal. Of the levels that can be compared, (+2/+1) differs most: r²SCAN, HSE06 and DD-RSH-CAM put it 52%, 53% and 70% of the way up their gaps, and differ by 18% of the gap. These results aren't independent: the hybrids start from r²SCAN's structures and spins, or from each other's, and try no other charge, and r²SCAN takes HSE06's band edges.", "formation_energy_from_the_elements_in_mid_gap": {"about": "The guest comes from its element at 0 K, and any atom that it replaces returns to its own, so no compound limits their chemical potentials. The Fermi level is in the middle of HSE06's gap, and each method has its own lowest charge there. The elements have r²SCAN's structures and magnetic orders in each method, but for weak moments and moves worth under 0.05 eV, and any change that r²SCAN found in a larger supercell is added in each. Unless it's noted otherwise, the r²SCAN and rev-vdW-DF2 values are VASP's, shifted by our DFT code's difference from it on single points in r²SCAN. The HSE06 value comes from the same code and supercells as its levels, with no dispersion forces. The rev-vdW-DF2 value comes from single points in VASP on r²SCAN's structures and spins, at each charge within 0.5 eV of the lowest in r²SCAN. HSE06's and rev-vdW-DF2's formation energies haven't been checked against measurements. The charge in mid-gap is +2 in r²SCAN, +2 in HSE06, +1 in rev-vdW-DF2. HSE06's value rests on elemental Ni, and a hybrid is poorly suited to a magnetic metal.", "r²SCAN": {"program": "VASP, shifted towards our DFT code", "charge": 2, "energy_eV": 2.73}, "HSE06": {"program": "our DFT code", "charge": 2, "energy_eV": 2.02, "by_charge_with_fermi_level_at_valence_band_top_eV": {"+3": -4.75, "+2": -4.44, "+1": -1.02, "0": 4.04, "−2": 15.81}}, "rev-vdW-DF2": {"program": "VASP, shifted towards our DFT code", "charge": 1, "energy_eV": 3.15}, "agreement": {"on_the_sign": "they agree", "spread_eV": 1.13, "spread_as_percent_of_the_mean_size": 43}}, "explaining_quantities": {"about": "These are for the first supercell, and the charges that came out stable, except those whose energy is only an estimate. Each functional relaxes from the last one's structure, and stops once it's predicted to gain under 8 meV more (16 in r²SCAN, after its first step), so distances may be a few hundredths of an Å off its own minimum, or still the last one's. One k-point can split bonds that should be equal, by as much as 6% for a soft centre in a narrow gap, and so a splitting of that size doesn't show a real distortion. A guest's move off its site may be false too. Orbitals are Kohn–Sham ones at the supercell's one k-point, which misses the band edges, and count from that functional's own valence-band top with no correction for the cell's charge, so they aren't transition levels. The nearest atoms needn't all be bonded.", "host_band_edges_on_r²SCAN's_structure_with_the_mean_potentials_aligned": {"r²SCAN": {"valence_band_top_eV": 0.0, "conduction_band_bottom_eV": 5.23}, "HSE06": {"valence_band_top_eV": -0.82, "conduction_band_bottom_eV": 5.63}}, "host_static_permittivity_in_r²SCAN_principal_values": [11.9, 12.6, 12.6], "r²SCAN": {"moments_and_shares": "within VASP's atomic spheres", "by_charge": {"+3": {"nearest_atoms_Å": {"O": [1.83, 1.83, 1.99, 2.0, 2.04, 2.05]}, "largest_move_of_a_host_atom_Å": 0.39, "the_cell's_moment_μB": 1, "moment_on_the_guest_μB": 0.84, "highest_filled_orbital": {"eV": -0.09, "percent_on_the_guest": 11}, "lowest_empty_orbital": {"eV": 0.87, "percent_on_the_guest": 53}}, "+2": {"nearest_atoms_Å": {"O": [1.94, 1.94, 2.05, 2.05, 2.13, 2.13]}, "largest_move_of_a_host_atom_Å": 0.29, "the_cell's_moment_μB": 2, "moment_on_the_guest_μB": 1.58, "highest_filled_orbital": {"eV": 0.47, "percent_on_the_guest": 46}, "lowest_empty_orbital": {"eV": 3.16, "percent_on_the_guest": 83}}, "+1": {"nearest_atoms_Å": {"O": [1.9, 1.96, 2.12, 2.15, 2.16]}, "largest_move_of_a_host_atom_Å": 0.25, "the_cell's_moment_μB": 1, "moment_on_the_guest_μB": 0.92, "highest_filled_orbital": {"eV": 2.78, "percent_on_the_guest": 87}, "lowest_empty_orbital": {"eV": 4.4, "percent_on_the_guest": 84}}, "0": {"no_atom_moved_in_this_functional": true, "nearest_atoms_Å": {"O": [1.86, 1.88, 2.2, 2.35]}, "largest_move_of_a_host_atom_Å": 0.26, "the_cell's_moment_μB": 0, "highest_filled_orbital": {"eV": 2.98, "percent_on_the_guest": 83}, "lowest_empty_orbital": {"eV": 5.14, "percent_on_the_guest": 4}}, "-2": {"nearest_atoms_Å": {"O": [1.97, 2.02], "Si": [2.12, 2.38]}, "largest_move_of_a_host_atom_Å": 0.77, "the_cell's_moment_μB": 0, "highest_filled_orbital": {"eV": 3.51, "percent_on_the_guest": 34}, "lowest_empty_orbital": {"eV": 5.23, "percent_on_the_guest": 2}}}}, "HSE06": {"moments_and_shares": "Hirshfeld's and Voronoi's, in our DFT code", "by_charge": {"+3": {"nearest_atoms_Å": {"O": [1.81, 1.81, 1.97, 1.98, 2.04, 2.04]}, "largest_move_of_a_host_atom_Å": 0.41, "the_cell's_moment_μB": 1, "moment_on_the_guest_μB": 0.86, "highest_filled_orbital": {"eV": -0.09, "percent_on_the_guest": 0}, "lowest_empty_orbital": {"eV": 2.37, "percent_on_the_guest": 50}}, "+2": {"nearest_atoms_Å": {"O": [1.93, 1.93, 2.05, 2.05, 2.13, 2.13]}, "largest_move_of_a_host_atom_Å": 0.29, "the_cell's_moment_μB": 2, "moment_on_the_guest_μB": 1.65, "highest_filled_orbital": {"eV": 0.13, "percent_on_the_guest": 23}, "lowest_empty_orbital": {"eV": 5.25, "percent_on_the_guest": 77}}, "+1": {"nearest_atoms_Å": {"O": [1.91, 1.96, 2.13, 2.15, 2.18]}, "largest_move_of_a_host_atom_Å": 0.25, "the_cell's_moment_μB": 1, "moment_on_the_guest_μB": 0.92, "highest_filled_orbital": {"eV": 2.4, "percent_on_the_guest": 78}, "lowest_empty_orbital": {"eV": 6.33, "percent_on_the_guest": 4}}, "0": {"nearest_atoms_Å": {"O": [1.86, 1.89, 2.21, 2.35]}, "largest_move_of_a_host_atom_Å": 0.23, "the_cell's_moment_μB": 0, "highest_filled_orbital": {"eV": 3.23, "percent_on_the_guest": 70}, "lowest_empty_orbital": {"eV": 6.34, "percent_on_the_guest": 4}}, "-2": {"nearest_atoms_Å": {"O": [1.95, 2.02], "Si": [2.11, 2.39]}, "largest_move_of_a_host_atom_Å": 0.77, "the_cell's_moment_μB": 0, "highest_filled_orbital": {"eV": 4.03, "percent_on_the_guest": 25}, "lowest_empty_orbital": {"eV": 6.46, "percent_on_the_guest": 2}}}}, "DD-RSH-CAM": {"moments_and_shares": "Hirshfeld's and Voronoi's, in our DFT code", "by_charge": {"+3": {"nearest_atoms_Å": {"O": [1.8, 1.8, 1.97, 1.97, 2.04, 2.04]}, "largest_move_of_a_host_atom_Å": 0.42, "the_cell's_moment_μB": 1, "moment_on_the_guest_μB": 1.12, "highest_filled_orbital": {"eV": -0.09, "percent_on_the_guest": 0}, "lowest_empty_orbital": {"eV": 3.58, "percent_on_the_guest": 46}}, "+2": {"nearest_atoms_Å": {"O": [1.92, 1.92, 2.05, 2.05, 2.12, 2.12]}, "largest_move_of_a_host_atom_Å": 0.3, "the_cell's_moment_μB": 2, "moment_on_the_guest_μB": 1.78, "highest_filled_orbital": {"eV": -0.06, "percent_on_the_guest": 2}, "lowest_empty_orbital": {"eV": 7.86, "percent_on_the_guest": 3}}, "+1": {"nearest_atoms_Å": {"O": [1.91, 1.97, 2.14, 2.14, 2.19]}, "largest_move_of_a_host_atom_Å": 0.24, "the_cell's_moment_μB": 1, "moment_on_the_guest_μB": 0.98, "highest_filled_orbital": {"eV": 2.27, "percent_on_the_guest": 77}, "lowest_empty_orbital": {"eV": 7.87, "percent_on_the_guest": 3}}, "-1": {"nearest_atoms_Å": {"O": [1.97, 2.01, 2.16, 2.3], "Si": [2.2]}, "largest_move_of_a_host_atom_Å": 0.81, "the_cell's_moment_μB": 1, "moment_on_the_guest_μB": 0.91, "highest_filled_orbital": {"eV": 4.87, "percent_on_the_guest": 23}, "lowest_empty_orbital": {"eV": 7.86, "percent_on_the_guest": 4}}, "-2": {"nearest_atoms_Å": {"O": [1.96, 2.02], "Si": [2.11, 2.43]}, "largest_move_of_a_host_atom_Å": 0.77, "the_cell's_moment_μB": 0, "highest_filled_orbital": {"eV": 4.72, "percent_on_the_guest": 25}, "lowest_empty_orbital": {"eV": 7.99, "percent_on_the_guest": 2}}}}}, "structure": {"host": {"relaxed_in": "r²SCAN", "relaxed_by": "our DFT code", "origin_choice": 2, "cell": {"a": 6.623, "c": 5.988}, "sites": [["Zr", "4a", 0, 0.75, 0.125], ["Si", "4b", 0, 0.25, 0.375], ["O", "16h", 0, 0.066, 0.1958]], "starting_structure": "a measured one from the Crystallography Open Database"}, "defect_in_r²SCAN": {"supercell_vectors_Å": [[6.623, -6.623, 5.988], [6.623, 6.623, 5.988], [-6.623, -6.623, 5.988]], "the_16_nearest_atoms_from_the_guest_by_charge_Å": {"+3": [["O", -1.8, 0.2, -0.27], ["O", 1.8, 0.2, 0.27], ["O", 0.35, 1.3, -1.47], ["O", -0.35, 1.3, 1.48], ["O", -0.4, -1.65, 1.14], ["O", 0.4, -1.65, -1.14], ["Si", -1.8, 1.55, 0.75], ["Si", 1.8, 1.55, -0.75], ["Zr", -1.8, -2.01, -0.82], ["Zr", 1.8, -2.01, 0.81], ["O", -1.69, -0.65, -2.64], ["O", 1.69, -0.65, 2.64], ["Zr", 1.74, 1.49, 2.29], ["Zr", -1.74, 1.49, -2.29], ["O", 1.8, 2.68, 0.37], ["O", -1.8, 2.68, -0.37]], "+2": [["O", -1.89, 0.3, -0.3], ["O", 1.89, 0.3, 0.3], ["O", -0.41, -1.65, 1.15], ["O", 0.41, -1.65, -1.14], ["O", 0.39, 1.38, -1.57], ["O", -0.39, 1.38, 1.57], ["Si", -1.79, 1.59, 0.75], ["Si", 1.79, 1.59, -0.75], ["Zr", -1.8, -1.91, -0.8], ["Zr", 1.8, -1.91, 0.8], ["O", -1.68, -0.58, -2.64], ["O", 1.68, -0.58, 2.65], ["Zr", -1.72, 1.54, -2.27], ["Zr", 1.72, 1.54, 2.27], ["O", -1.76, 2.75, -0.35], ["O", 1.76, 2.75, 0.35]], "+1": [["O", 1.87, 0.34, 0.07], ["O", -1.86, 0.34, -0.53], ["O", -0.47, 1.45, 1.48], ["O", -0.47, -1.87, 0.96], ["O", 0.39, -1.63, -1.36], ["Si", -1.8, 1.62, 0.52], ["Si", 1.67, 1.6, -1.0], ["Zr", 1.71, -1.86, 0.56], ["O", 0.42, 1.58, -2.07], ["Zr", -1.77, -1.85, -1.0], ["O", 1.63, -0.56, 2.43], ["Zr", 1.68, 1.57, 2.04], ["Si", -1.71, -1.8, 2.02], ["O", 1.63, 2.77, 0.11], ["O", -1.73, 2.79, -0.58], ["O", -1.7, -0.55, -2.88]], "0": [["O", -1.83, 0.28, -0.21], ["O", 1.81, 0.32, 0.43], ["O", 0.46, -1.87, -1.06], ["O", -0.4, -1.92, 1.3], ["Si", -1.56, 1.53, 0.89], ["Si", 1.67, 1.58, -0.66], ["O", 0.51, 1.74, -1.82], ["Zr", -1.68, -1.88, -0.66], ["Zr", 1.72, -1.85, 0.89], ["O", -0.42, 1.69, 2.06], ["O", -1.61, -0.59, -2.55], ["Zr", -1.63, 1.51, -2.15], ["O", -1.61, 2.73, -0.22], ["Si", 1.7, -1.8, -2.13], ["O", 1.7, 2.75, 0.46], ["O", 1.67, -0.58, 2.77]], "-2": [["O", -1.91, 0.06, -0.46], ["O", 0.57, -1.88, 0.49], ["Si", 1.61, 1.38, 0.12], ["Si", -1.38, 1.36, -1.38], ["O", 2.17, 0.23, -1.2], ["Zr", -1.36, 1.43, 1.53], ["Zr", -1.59, -1.96, 0.08], ["O", -1.59, -0.68, 2.01], ["O", 0.73, 2.13, 1.42], ["O", -0.25, -1.9, -1.89], ["O", -0.25, 1.42, -2.58], ["Si", 1.81, -1.81, 1.56], ["Zr", 1.86, -1.83, -1.49], ["O", -1.54, 2.65, -0.38], ["O", 1.79, -0.62, 2.65], ["O", 1.8, 2.63, -1.01]]}}}, "notes": {"on all the methods": ["Charges from +4 to −2 were calculated, in a supercell of 96 atoms whose images lie 11.1 Å apart. There, at one mean-value k-point, away from Γ, VASP relaxed 107 defect structures with PBEsol, and then, with r²SCAN, the best at each charge that the defect held. A relaxation stops, often at its first step in the second functional, once it is predicted to gain under 4 meV more in the first or 8 meV in the second (16 after its first step), and that gain is counted. One that runs out of steps may have up to 50 meV left. The size correction (after Kumagai and Oba) uses a static permittivity of 11.9 to 12.6 by axis. Of the structures in PBEsol, 52 began from random places, at charges of +4, +3, +2, +1, 0, −1 and −2, and two of these came to no usable end. Where PBEsol left other forms near the best there, the lowest few were relaxed in r²SCAN too. Last, 14 in PBEsol began from the best structure of a nearby charge. That stage found no clearly lower state that is counted. Since the first supercell's size can decide between close structures, two more of them, at a charge of 0, were relaxed in r²SCAN in a larger one too. No clearly lower state came of that.", "Only its likeliest places and some random ones were calculated, so a lower one may have been missed.", "A guest that takes a host atom's site, and leaves that atom between the others, can count as this defect too, but the search often misses such forms. The values aren't compared with those of the two as separate defects, which may cost less.", "Only the nearest neighbours are listed, so longer bonds may be left out.", "Every value leaves out spin–orbit coupling, which in r²SCAN hardly changes the host's gap.", "The host was relaxed with its symmetry kept. On a coarser k-mesh that both codes took, VASP's gap with the supercell's PAW files differs from our DFT code's in HSE06 by +0.007 eV (+0.1%), and in DD-RSH-CAM by +0.024 eV (+0.3%).", "DD-RSH-CAM's share of exact exchange comes from the electronic permittivity in r²SCAN, and wasn't made self-consistent. Fitted to the screening in the random-phase approximation on r²SCAN's bands, its inverse range is 1.47 Å⁻¹.", "The search can still miss a lower structure. In 91 settled defects of a random sample, twelve further random starting structures at each charge that they held lowered the least energy at some Fermi level by over 0.1 eV in 11, in r²SCAN's first supercell. The median of those falls was 0.4 eV (17% of the gap), and the largest 1.9 eV. Counting unstable charges too, 27 of 424 states fell by over 0.1 eV. This record's values include no such further random structures.", "To scale any error here, 0.1 eV is 1.6% of this crystal's gap in HSE06. The tests and other runs of ours that the methods' notes cite mostly used earlier builds of the programs."], "on r²SCAN": ["Aligned by the mean electrostatic potential, HSE06's valence-band top lies 0.82 eV below r²SCAN's, and its conduction-band bottom 0.40 eV above r²SCAN's, whose gap is 5.23 eV with the supercell's settings. Unless it is said below, a deep level stays put while those edges move, so its depth changes by that edge's shift.", "With r²SCAN, VASP also relaxed the states that are stable or nearly so in a larger supercell, of 252 atoms whose images lie 14.5 Å apart, and corrected them likewise. That changed their energies by +0.12 eV at +3, +0.03 eV at +2, −0.02 eV at +1, −0.03 eV at 0, −0.04 eV at −1 and −0.07 eV at −2. One more state was run in that cell, but at a charge of +4, not every run there finished and came to rest, so its energy is less sure. The results include those changes, while the structures and the relaxation that follows a capture are the first cell's. Any other charge takes the change of the nearest one that was repeated. Counting from the valence-band top, the first cell alone gave (+3/+2) at 0.77 eV; (+2/+1) at 3.38 eV; (+1/0) at 4.52 eV; (0/−2) at 5.76 eV.", "The level (0/−2) takes more than one electron at once (negative U), and there the charge −1 lies 0.35 eV higher.", "At a charge of +2, with two unpaired electrons and 80% of the atoms' spin on one Ni, it has 6 O at 1.94 to 2.13 Å. At a charge of +1, with one unpaired electron and 83% of the atoms' spin on one Ni, it has 5 O at 1.90 to 2.16 Å. At a charge of +3, with one unpaired electron and 73% of the atoms' spin on one Ni, it has 6 O at 1.83 to 2.05 Å. At a charge of 0, it has 3 O at 1.86 to 2.20 Å. At a charge of −2, it has 2 O at 1.97 to 2.02 Å and 2 Si at 2.12 to 2.38 Å, and one O atom has moved 0.8 Å away from it.", "At a charge of +1 the defect can capture a hole from the valence-band top, which frees 3.34 eV. The atoms then move, by 3.1 amu^½ Å in mass-weighted distance, and give 1.32 eV to phonons, so the emission peaks at 2.02 eV. Of that relaxation, 0.37 eV is the correction for the cell's size, mostly for the ions' polarisation beyond it. The motion and its forces are only those within the cell. By the forces that set off that motion, the phonons' mean energy is 59 meV, and so the Huang–Rhys factor is 22. That makes the band 0.66 eV wide at half its height in the cold, and 0.73 eV at 300 K. The two states' parabolas cross 0.78 eV up, which is the classical barrier to capture without light. Any error in HSE06's gap passes into these energies. Stiff modes rule the phonons' mean energy, so the Huang–Rhys factor is a lower bound. This isn't the light of a transition within Ni's own d or f shells, which wasn't calculated. The hole is taken from its band's edge, though by this method it first traps itself in this crystal, by 0.32 eV, which would lower the zero-phonon line by as much. In our tests of an earlier version of this method in GaN, emission peaks were 0.15 to 0.9 eV too low, or 4 to 26% of its gap.", "Where Ni has a partly filled d or f shell, its levels are less sure, since r²SCAN misplaces such a shell.", "With the Fermi level less than 1.86 eV above the valence-band top its energy is below zero, so it would form until it had pushed the Fermi level back.", "At a charge of +4, where it isn't stable, the last carriers may be the band's own, which only so small a cell holds near the defect. The size correction reaches 2.9 eV in the first supercell, so the energy at a charge of +4 and +3 is less sure. The level (+3/+2) lies inside r²SCAN's own valence band, and would leave the gap if it moved with that edge to HSE06's. By this method, the last electron at a charge of −2 is bound hardly more deeply, if at all, than one that traps itself in the perfect crystal, which gains 0.57 eV with its self-interaction avoided. So it may belong or pass to the host, and that charge may not be stable. HSE06 often makes so wide a gap too narrow, by a few tenths of an eV or, in the widest, by over 2 eV, so levels may lie further from one edge or both than is given, and one just inside the true gap may be missed. The edges' error also passes into the formation energies of charged states, and of those with a shallow or localised carrier.", "The chemical potentials rest on energies at 0 K in r²SCAN, by our DFT code, of the elements, the host and any competing phases, each relaxed within its symmetry and searched for lower magnetic states in small cells. Those phases were picked from lists of known and predicted crystals by earlier calculations and learned potentials' estimates, so one may have been missed. Unmeasured cells that seem to be only the host with a little of the guest weren't counted."], "on HSE06": ["Our DFT code then relaxed the perfect cell and ten of the defect's structures in HSE06, on the same lattice. The perfect cell's atoms moved by up to 0.01 Å, which gained 0.02 eV, and the defect's structures were given the same moves beforehand. The valence-band top and the gap of 6.46 eV are HSE06's by our DFT code for the crystal's own cell, whose atoms were relaxed likewise, but on a k-mesh and with its symmetry kept. That widened the gap by 0.01 eV.", "At each structure's end our DFT code searched for a lower electronic state, with the net spin free. The atoms were held in that search, so it can miss a state that is lower only once they have moved. For the states that count it found none more than 0.03 eV lower.", "At a charge of +4 the defect was also relaxed from the structure and spin that it has in DD-RSH-CAM, which gave no clearly lower state that it holds tightly. At a charge of 0 the defect was also relaxed from the structure and spin that it has in DD-RSH-CAM, which gave no clearly lower state that it holds tightly. At a charge of −1 the defect was also relaxed from the structure and spin that it has in DD-RSH-CAM, which gave no clearly lower state that it holds tightly.", "With r²SCAN, VASP also relaxed the states that are stable or nearly so in a larger supercell, of 252 atoms whose images lie 14.5 Å apart, and corrected them likewise. That changed their energies by +0.12 eV at +3, +0.03 eV at +2, −0.02 eV at +1, −0.03 eV at 0, −0.04 eV at −1 and −0.07 eV at −2. One more state was run in that cell, but at a charge of +4, not every run there finished and came to rest, so its energy is less sure. HSE06 wasn't run in that cell, and its energies at those charges are given the same changes. Any other charge takes the change of the nearest one that was repeated.", "As the Fermi level rises through the gap, the defect's charge goes from +3 to +2, then +1, then 0, then −2. (+3/+2) lies 0.31 eV above the valence-band top and 6.15 eV below the conduction-band bottom. (+2/+1) lies 3.42 eV above the valence-band top and 3.04 eV below the conduction-band bottom. (+1/0) lies 5.07 eV above the valence-band top and 1.39 eV below the conduction-band bottom. (0/−2) lies 5.88 eV above the valence-band top and 0.57 eV below the conduction-band bottom. It takes more than one electron at once (negative U), and there the charge −1 lies 0.39 eV higher.", "Counting from the valence-band top, the study from r²SCAN's energies, in HSE06's gap of 6.45 eV on r²SCAN's structure, has (+3/+2) at 0.68 eV; (+2/+1) at 3.34 eV; (+1/0) at 4.51 eV; (0/−2) at 5.74 eV.", "At a charge of +2, with two unpaired electrons and 82% of the atoms' spin on one Ni, it has 6 O at 1.93 to 2.13 Å. At a charge of +3, with one unpaired electron and 74% of the atoms' spin on one Ni, it has 6 O at 1.81 to 2.04 Å. At a charge of +1, with one unpaired electron and 86% of the atoms' spin on one Ni, it has 5 O at 1.91 to 2.18 Å. At a charge of 0, it has 3 O at 1.86 to 2.21 Å. At a charge of −2, it has 2 O at 1.95 to 2.02 Å and 1 Si at 2.11 Å, and one O atom has moved 0.8 Å away from it.", "The defect's own relaxation in HSE06 gained 0.06 eV at +4, 0.03 eV at +3, 0.01 eV at +2, 0.01 eV at +1, 0.02 eV at 0, 0.02 eV at −1 and 0.02 eV at −2.", "At a charge of +1 the defect can capture a hole from the valence-band top, which frees 3.42 eV. The atoms then move, by 3.0 amu^½ Å in mass-weighted distance, and give 1.42 eV to phonons, so the emission peaks at 1.99 eV. Of that relaxation, 0.39 eV is the correction for the cell's size, mostly for the ions' polarisation beyond it. The motion and its forces are only those within the cell. By the forces that set off that motion, the phonons' mean energy is 64 meV, and so the Huang–Rhys factor is 22. That makes the band 0.71 eV wide at half its height in the cold, and 0.77 eV at 300 K. The two states' parabolas cross 0.70 eV up, which is the classical barrier to capture without light. Any error in HSE06's gap passes into these energies. Stiff modes rule the phonons' mean energy, so the Huang–Rhys factor is a lower bound. This isn't the light of a transition within Ni's own d or f shells, which wasn't calculated. This hybrid's light, as it's calculated here, wasn't checked against measurement.", "Where Ni has a partly filled d or f shell, its levels are less sure, since its starting structures and spins come from semilocal functionals, and a hybrid too can misplace such a shell.", "In the study in r²SCAN, the last electron at a charge of −2 is bound hardly more deeply, if at all, than one that traps itself in the perfect crystal, which gains 0.57 eV with its self-interaction avoided. So it may belong or pass to the host, and that charge may not be stable. HSE06 often makes so wide a gap too narrow, by a few tenths of an eV or, in the widest, by over 2 eV, so levels may lie further from one edge or both than is given, and one just inside the true gap may be missed."], "on DD-RSH-CAM": ["Our DFT code then relaxed the perfect cell and nine of the defect's structures in DD-RSH-CAM, on the same lattice. The perfect cell's atoms moved by up to 0.01 Å, which gained 0.13 eV, and the defect's structures were given the same moves beforehand. The valence-band top and the gap of 8.00 eV are DD-RSH-CAM's by our DFT code for the crystal's own cell, whose atoms were relaxed likewise, but on a k-mesh and with its symmetry kept. That narrowed the gap by 0.01 eV. DD-RSH-CAM's share of exact exchange falls from 100% at short range to 26% at long range, which is the inverse of the crystal's electronic permittivity, and is half way between at 0.3 Å. Where a band edge is made of d levels whose shell isn't full, DD-RSH-CAM's gap can be far too wide: by 1 to 3 eV in the monoxides from MnO to NiO (Liu et al., 2020, J. Phys.: Condens. Matter 32, 015502). In our tests it is 0.7 eV too wide in TiO₂, whose shell is empty, and in LiCoO₂, whose cobalt has no moment, it is 6.5 eV where HSE06 gives 4.2.", "At each structure's end our DFT code searched for a lower electronic state, with the net spin free. The atoms were held in that search, so it can miss a state that is lower only once they have moved. At a charge of +4 the state that counts is that search's, with opposed moments and no net spin, and lies 0.17 eV below the state with no net spin from which the search began, which is part of its gain on relaxing. At a charge of 0 the state that counts is that search's, with opposed moments and no net spin, and lies 0.32 eV below the state with no net spin from which the search began, which is part of its gain on relaxing.", "At a charge of 0 the defect was also relaxed from the structure and spin that it has in HSE06, which gave no clearly lower state that it holds tightly. At a charge of −1 the defect was also relaxed from the structure and spin that it has in HSE06, which gave no clearly lower state that it holds tightly.", "With r²SCAN, VASP also relaxed the states that are stable or nearly so in a larger supercell, of 252 atoms whose images lie 14.5 Å apart, and corrected them likewise. That changed their energies by +0.12 eV at +3, +0.03 eV at +2, −0.02 eV at +1, −0.03 eV at 0, −0.04 eV at −1 and −0.07 eV at −2. One more state was run in that cell, but at a charge of +4, not every run there finished and came to rest, so its energy is less sure. DD-RSH-CAM wasn't run in that cell, and its energies at those charges are given the same changes. Any other charge takes the change of the nearest one that was repeated.", "As the Fermi level rises through the gap, the defect's charge goes from +3 to +2, then +1, then −1, then −2. (+3/+2) lies 0.39 eV above the valence-band top and 7.60 eV below the conduction-band bottom. (+2/+1) lies 5.58 eV above the valence-band top and 2.42 eV below the conduction-band bottom. (+1/−1) lies 7.15 eV above the valence-band top and 0.85 eV below the conduction-band bottom. It takes more than one electron at once (negative U), and there the charge 0 lies 0.17 eV higher. (−1/−2) lies 7.55 eV above the valence-band top and 0.45 eV below the conduction-band bottom.", "Counting from the valence-band top, the study from r²SCAN's energies, in HSE06's gap of 6.4 eV, has (+3/+2) at 0.68 eV; (+2/+1) at 3.34 eV; (+1/0) at 4.51 eV; (0/−2) at 5.74 eV. That puts (+3/+2) 5.76 eV, (+2/+1) 3.11 eV, (+1/0) 1.94 eV and (0/−2) 0.71 eV below HSE06's conduction-band bottom.", "At a charge of +2, with two unpaired electrons and 88% of the atoms' spin on one Ni, it has 6 O at 1.92 to 2.12 Å. At a charge of +3, with one unpaired electron and 81% of the atoms' spin on one Ni, it has 6 O at 1.80 to 2.04 Å. At a charge of +1, with one unpaired electron and 89% of the atoms' spin on one Ni, it has 5 O at 1.91 to 2.19 Å. At a charge of −1, with one unpaired electron and 78% of the atoms' spin on one Ni, it has 4 O at 1.97 to 2.30 Å and 1 Si at 2.20 Å, and one O atom has moved 0.8 Å away from it. At a charge of −2, it has 2 O at 1.96 to 2.02 Å and 1 Si at 2.11 Å, and one O atom has moved 0.8 Å away from it.", "The defect's own relaxation in DD-RSH-CAM gained 0.42 eV at +4, 0.07 eV at +3, 0.03 eV at +2, 0.04 eV at +1, 0.37 eV at 0, 0.35 eV at −1 and 0.07 eV at −2.", "At a charge of +1 the defect can capture a hole from the valence-band top, which frees 5.58 eV. The atoms then move, by 3.0 amu^½ Å in mass-weighted distance, and give 1.47 eV to phonons, so the emission peaks at 4.11 eV. Of that relaxation, 0.40 eV is the correction for the cell's size, mostly for the ions' polarisation beyond it. The motion and its forces are only those within the cell. By the forces that set off that motion, the phonons' mean energy is 67 meV, and so the Huang–Rhys factor is 22. That makes the band 0.74 eV wide at half its height in the cold, and 0.80 eV at 300 K. The two states' parabolas cross 2.9 eV up, which is the classical barrier to capture without light. Any error in DD-RSH-CAM's gap passes into these energies. Stiff modes rule the phonons' mean energy, so the Huang–Rhys factor is a lower bound. This isn't the light of a transition within Ni's own d or f shells, which wasn't calculated. This hybrid's light, as it's calculated here, wasn't checked against measurement.", "Where Ni has a partly filled d or f shell, its levels are less sure, since its starting structures and spins come from semilocal functionals, and a hybrid too can misplace such a shell."]}, "run_times": ["HSE06 single point, with a search for lower states, in our DFT code, 2 runs (96 to 97 atoms): 1,209 to 1,405 s each on 8 vCPUs (Intel Xeon).", "HSE06 relaxation, with a search for lower states, in our DFT code, 11 runs (96 to 97 atoms): 445 to 3,403 s each on 8 vCPUs (AMD EPYC, Intel Xeon).", "HSE06 band edges of the host in our DFT code (12 atoms): 14 s on 16 vCPUs (AMD EPYC).", "HSE06 relaxation of the host's own cell in our DFT code (12 atoms): 37 s on 8 vCPUs (Intel Xeon).", "HSE06 band edges of the host in our DFT code (12 atoms): 145 s on 8 vCPUs (Intel Xeon).", "DD-RSH-CAM single point, with a search for lower states, in our DFT code, 2 runs (96 to 97 atoms): 566 to 2,711 s each on 8 vCPUs (AMD EPYC, Intel Xeon).", "DD-RSH-CAM relaxation, with a search for lower states, in our DFT code, 10 runs (96 to 97 atoms): 405 to 12,327 s each on 8 vCPUs (AMD EPYC, Intel Xeon).", "DD-RSH-CAM band edges of the host in our DFT code (12 atoms): 18 s on 16 vCPUs (AMD EPYC).", "DD-RSH-CAM relaxation of the host's own cell in our DFT code (12 atoms): 68 s on 8 vCPUs (AMD EPYC).", "DD-RSH-CAM band edges of the host in our DFT code (12 atoms): 216 s on 8 vCPUs (Intel Xeon).", "HSE06 single point of a reference in our DFT code (1 atoms): 104 s on 8 vCPUs (AMD EPYC).", "r²SCAN single point, with a search for lower states, in our DFT code, 6 runs (96 to 97 atoms): 114 to 313 s each on 8 vCPUs (Intel Xeon).", "r²SCAN single point of a reference in our DFT code (1 atoms): 5 s on 8 vCPUs (AMD EPYC).", "G₀W₀ of the host in our DFT code (12 atoms): 8 s on 16 vCPUs (AMD EPYC).", "G₀W₀ of a doped supercell in our DFT code, 2 runs (97 atoms): 64 to 65 s each on 16 vCPUs (AMD EPYC)."]}